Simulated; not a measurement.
{"formula": "NbB", "space_group": "Cmcm", "property": "core-level binding energy in X-ray photoemission", "of": {"line": "B 1s"}, "method": {"name": "HSE06 without the valence electrons' spin–orbit coupling, with a core electron lifted to the Fermi level on one atom in a supercell of 48 atoms, and the valence electrons relaxed (ΔSCF)", "program": "dft", "known_error": "In our tests without moments, this calculation in HSE06 missed 25 measured lines of B to Ti by 0.45 eV on average, mostly on the low side."}, "notes": ["The energies are the calculation's own, with no measured line to set their scale. In the supercell, the DFT code's search for a lower state of the electrons was off. Satellites, vibrations and surfaces are left out."], "values": {"binding_energy_from_the_fermi_level_eV": 187.86, "counted_from": "the Fermi level"}, "structure": {"cell": {"a": 3.299, "b": 8.744, "c": 3.166}, "sites": [["Nb", "4c", 0, 0.1453, 0.25], ["B", "4c", 0, 0.4417, 0.25]], "relaxed_in": "r²SCAN", "starting_structure": "a measured one from the Crystallography Open Database"}, "ground_state": {"method": "r²SCAN", "program": "dft", "energy_above_hull_meV_per_atom": 0, "magnetic_order": "none"}, "notes_on_the_results": {"notes": ["The same calculation in plain r²SCAN gives 188.10 eV. Part of that difference is the core's own, and alike in all of the element's crystals."]}, "run_times": {"this_property": ["HSE06 single point (4 atoms, 576 k-points): 2.2 min on 16 vCPUs (AMD EPYC).", "HSE06 ΔSCF core-level binding energy from a ground state and a spin-polarised core-hole run (48 atoms, 48 k-points): 18 min on 32 vCPUs (AMD EPYC).", "r²SCAN single point (4 atoms, 576 k-points): 6 s on 4 vCPUs (AMD EPYC).", "r²SCAN ΔSCF core-level binding energy from a ground state and a spin-polarised core-hole run (48 atoms, 48 k-points): 65 s on 16 vCPUs (AMD EPYC).", "Together these used 10 vCPU-hours."]}}